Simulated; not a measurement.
{"material": "amorphous Si₀.₉Dy₀.₁O₁.₉₅ on monolayer WS₂", "family": "amorphous insulators on monolayer channels", "design": {"channel": "WS2", "host": "Si", "guest": "Dy", "share": 0.1, "nitrogen": 0}, "what": "one periodic stack of amorphous Si₀.₉Dy₀.₁O₁.₉₅ and monolayer WS₂, with two interfaces", "formula": "Dy4W12H8O86S24Si38", "method": "A stack is periodic, with one perfect trigonal prismatic sheet of 12 formula units between the two faces of a film of the insulator. The film was melted and quenched alone by the learned potential PET-MAD, with every mass set to 25 u, and four hydrogens on each face, which extra anions balance (two H₂O in an oxide). Restraints kept it within 21 Å, the anions apart, and each hydrogen on an anion near its face. That potential, with D3's dispersion, laid the sheet on the film and set the stack's height. Then r²SCAN+rVV10 relaxed its atoms for up to about eight steps at Γ, and r²SCAN at one other k-point lined up the sheet and the film's middle by the potentials at their atoms. The insulator's edges are medians over 6 cells of the glass alone, which PET-MAD quenched and r²SCAN relaxed. They are from PBE0 with 1/ε∞ of exact exchange, in one snapshot of PET-MAD's zero-point and 300 K vibrations. The sheet is cut from the 2H crystal, as r²SCAN+rVV10 relaxes that. Its edges are the free sheet's in HSE06, each moved as spin–orbit coupling moves r²SCAN's. The code is our DFT code, but for the crystal, the spin–orbit shifts and the glass's ε∞, which are VASP's.", "check_against_measurements": {"summary": "This method failed its check, against 20 barriers for holes by photoemission on MoS₂ and WS₂ of one or more layers. A change of insulator was 1.31 eV off (root mean square), where 0.5 was allowed and predicting no change gives 1.28. The values were 1.0 eV off, and the worst, one each of TiO₂ and ZnO, 2.5 eV. Three changes of channel on silica were 0.95 eV off, against 0.57. Six conduction edges by internal photoemission were from 0.4 eV too low to 1.4 eV too high. These figures are from before hydrogen was tethered to the anions in the melt. The channel's gap, which the barrier for electrons subtracts, is unchecked, as are the density, the permittivity and the bonds.", "properties": {}}, "known_limit": "Where our DFT code holds a lanthanide's 4f shell in the core, it uses pslibrary's PAW files with an added f projector. That projector was set by agreement with VASP, so a repeat in VASP isn't wholly independent.", "caveats": ["The barriers rest on the dipoles of the film's faces, which the potential and the assumed amount of hydrogen set, and the standard errors leave that out. The potential feels no long-range field, and nothing keeps a film unpolarised. So a stack's barriers are for the film's middle, between faces whose own can differ by 2 eV. An insulator that is grown on a sheet may meet it quite differently, and its screening of the sheet's gap isn't included.", "A stack has a gap if r²SCAN gives it over 0.3 eV at its one k-point. The others are averaged in, and the mean is unsound if they are the majority.", "The learned potential treated Dy as Y. DFT has Dy with its 4f shell in the core, so the edges leave out any 4f levels.", "By our own rule, a cell is partly crystallised if its cations' strongest Bragg peak is over half a perfect crystal's. Glassy ones have 0.15 to 0.4 of it, and some lie between.", "The hybrid's gaps of these glasses can miss those of real films by about 2 eV either way. Silica's is 9.9 eV against a measured 8.9 (Afanas'ev and Stesmans, 2000).", "The quick quench leaves defects in some films, such as molecules of water, or silicon with under four anions."], "against_photoemission": "This very pair wasn't compared. In the check's SiO₂ on monolayer WS₂, the barrier for holes is 0.97 eV above one group's measured value. In the check's SiO₂ on multilayer WS₂, the insulator's conduction edge over the channel's valence edge is 0.59 eV above one group's measured value, and the barrier for holes is 0.85 eV above one group's measured value. This design may miss by another amount.", "this_stack": {"electron_barrier_ev": 2.634, "hole_barrier_ev": 4.146, "r2scan_gap_at_one_k_point_ev": 2.485}, "mean_of_all_stacks": {"electron_barrier_ev": 2.61, "hole_barrier_ev": 4.168, "percent_with_a_gap": 100.0}, "partly_crystallised": false, "strongest_bragg_peak_of_the_cations": 0.208, "closest_pair_across_without_hydrogen": {"atoms": "S–O", "angstrom": 3.02}, "hydrogens_on_no_anion": 0, "oxygens_with_two_or_more_hydrogens": 0, "silicons_with_under_four_anions": 0, "quench_ps": 13.8, "structure_from_learned_potential": {"lattice_angstrom": [[10.97, 0.0, 0.0], [-5.485, 9.5, 0.0], [0.0, 0.0, 27.273]], "sites_fractional": [["W", 0.1467, 0.6558, 0.0618], ["S", 0.8152, 0.3236, 0.0038], ["S", 0.8115, 0.3222, 0.1185], ["W", 0.3121, 0.9886, 0.0605], ["S", 0.9809, 0.6563, 0.0041], ["S", 0.9795, 0.656, 0.1182], ["W", 0.1478, 0.1563, 0.0617], ["S", 0.8132, 0.8225, 0.004], ["S", 0.8135, 0.8232, 0.1188], ["W", 0.3134, 0.4896, 0.0621], ["S", 0.981, 0.1572, 0.0053], ["S", 0.9795, 0.1556, 0.1189], ["W", 0.4807, 0.8232, 0.0611], ["S", 0.1454, 0.4878, 0.0056], ["S", 0.1468, 0.4901, 0.1195], ["W", 0.48, 0.3242, 0.0609], ["S", 0.1461, 0.9899, 0.0038], ["S", 0.1473, 0.9892, 0.1186], ["W", 0.6473, 0.6565, 0.0617], ["S", 0.3128, 0.3241, 0.0043], ["S", 0.3143, 0.3236, 0.119], ["W", 0.8129, 0.9889, 0.0613], ["S", 0.4801, 0.6555, 0.0045], ["S", 0.4808, 0.6578, 0.1189], ["W", 0.6473, 0.1566, 0.0603], ["S", 0.313, 0.8209, 0.0038], ["S", 0.3143, 0.8238, 0.1183], ["W", 0.8129, 0.4892, 0.0612], ["S", 0.48, 0.1567, 0.0032], ["S", 0.4787, 0.1559, 0.1165], ["W", 0.9802, 0.8234, 0.0613], ["S", 0.6472, 0.4909, 0.0039], ["S", 0.6467, 0.4896, 0.1186], ["W", 0.9794, 0.323, 0.0623], ["S", 0.6471, 0.9893, 0.0034], ["S", 0.6468, 0.9913, 0.1176], ["Si", 0.6274, 0.8817, 0.8346], ["O", 0.6115, 0.9226, 0.2254], ["Si", 0.1197, 0.965, 0.8203], ["O", 0.6348, 0.4421, 0.7146], ["Si", 0.044, 0.1242, 0.7578], ["O", 0.4848, 0.9945, 0.2905], ["Si", 0.3268, 0.6215, 0.8525], ["Si", 0.5244, 0.099, 0.6798], ["O", 0.27, 0.0087, 0.3179], ["O", 0.1247, 0.9105, 0.4979], ["O", 0.8104, 0.3851, 0.5621], ["O", 0.3263, 0.1302, 0.5383], ["Si", 0.0374, 0.1109, 0.6465], ["O", 0.8627, 0.7653, 0.4739], ["O", 0.3243, 0.6319, 0.3691], ["O", 0.1487, 0.6518, 0.6805], ["O", 0.5659, 0.3705, 0.5511], ["O", 0.0225, 0.6233, 0.7675], ["O", 0.5796, 0.7986, 0.3922], ["Si", 0.2282, 0.1233, 0.3374], ["O", 0.8997, 0.0758, 0.6129], ["O", 0.0426, 0.6928, 0.2352], ["O", 0.29, 0.0517, 0.8112], ["O", 0.7925, 0.2987, 0.3612], ["O", 0.9452, 0.5381, 0.3176], ["O", 0.4648, 0.1416, 0.7288], ["O", 0.4925, 0.7372, 0.8538], ["O", 0.5915, 0.0033, 0.6989], ["O", 0.7589, 0.1481, 0.2825], ["Si", 0.7218, 0.8959, 0.3612], ["O", 0.2417, 0.7527, 0.3061], ["O", 0.3385, 0.4448, 0.5628], ["O", 0.92, 0.1622, 0.8923], ["O", 0.6518, 0.245, 0.6584], ["O", 0.1991, 0.4863, 0.7361], ["O", 0.9434, 0.1336, 0.7997], ["O", 0.3994, 0.9009, 0.3789], ["Si", 0.593, 0.7913, 0.2591], ["Si", 0.3579, 0.2736, 0.4325], ["Si", 0.7249, 0.4029, 0.6781], ["O", 0.0708, 0.2658, 0.2313], ["O", 0.8184, 0.8288, 0.3806], ["Si", 0.0142, 0.7746, 0.4656], ["O", 0.2016, 0.2591, 0.764], ["O", 0.8795, 0.4486, 0.6985], ["O", 0.1278, 0.47, 0.4873], ["O", 0.7423, 0.5028, 0.6301], ["Si", 0.5152, 0.8808, 0.7398], ["O", 0.0099, 0.6339, 0.4844], ["O", 0.2816, 0.5336, 0.6435], ["Si", 0.9267, 0.0553, 0.8526], ["Dy", 0.6244, 0.5883, 0.3995], ["O", 0.2999, 0.4816, 0.8233], ["O", 0.6246, 0.6792, 0.2328], ["Si", 0.2646, 0.6021, 0.6928], ["O", 0.0738, 0.8065, 0.8359], ["O", 0.6155, 0.0136, 0.8561], ["Si", 0.8905, 0.0482, 0.5542], ["O", 0.4031, 0.4372, 0.4318], ["O", 0.4048, 0.0168, 0.6398], ["Si", 0.2938, 0.6359, 0.3111], ["Si", 0.6216, 0.5506, 0.2661], ["O", 0.6067, 0.1671, 0.2152], ["Si", 0.977, 0.8595, 0.3645], ["O", 0.0705, 0.0283, 0.3598], ["Si", 0.4898, 0.2254, 0.5189], ["Si", 0.7737, 0.2558, 0.5221], ["O", 0.2033, 0.4785, 0.291], ["O", 0.9992, 0.254, 0.3264], ["O", 0.9695, 0.5461, 0.8619], ["Si", 0.3101, 0.4125, 0.6193], ["O", 0.5982, 0.6523, 0.4892], ["O", 0.2726, 0.5684, 0.908], ["Si", 0.1752, 0.0746, 0.509], ["O", 0.6268, 0.8682, 0.7747], ["O", 0.9608, 0.7146, 0.6808], ["O", 0.7796, 0.9045, 0.853], ["O", 0.7775, 0.5708, 0.2581], ["Si", 0.5396, 0.5117, 0.6973], ["O", 0.0451, 0.9799, 0.7703], ["Si", 0.834, 0.1935, 0.3355], ["Si", 0.0072, 0.489, 0.464], ["O", 0.1751, 0.2551, 0.6312], ["Dy", 0.1893, 0.8859, 0.655], ["Si", 0.8748, 0.4683, 0.3703], ["O", 0.2325, 0.6824, 0.8283], ["O", 0.8263, 0.1417, 0.5322], ["O", 0.2207, 0.9127, 0.7282], ["O", 0.6006, 0.1666, 0.5206], ["O", 0.2204, 0.2341, 0.2999], ["O", 0.3458, 0.2142, 0.378], ["O", 0.9904, 0.1168, 0.7024], ["O", 0.851, 0.347, 0.4742], ["Si", 0.6149, 0.0575, 0.2529], ["O", 0.4804, 0.2601, 0.4618], ["Si", 0.3457, 0.9149, 0.3239], ["O", 0.4084, 0.7373, 0.7106], ["Si", 0.4162, 0.7723, 0.4031], ["O", 0.4362, 0.7075, 0.2795], ["O", 0.4418, 0.4956, 0.7441], ["O", 0.0458, 0.0842, 0.535], ["Si", 0.7457, 0.73, 0.5153], ["Dy", 0.8218, 0.7554, 0.637], ["O", 0.0462, 0.9678, 0.6382], ["O", 0.4275, 0.9224, 0.7776], ["O", 0.0424, 0.8064, 0.4073], ["O", 0.3852, 0.7403, 0.4591], ["Si", 0.0764, 0.6637, 0.8235], ["O", 0.7882, 0.8731, 0.5492], ["O", 0.7827, 0.0589, 0.3723], ["Si", 0.1263, 0.3087, 0.2874], ["O", 0.9641, 0.785, 0.313], ["O", 0.5874, 0.5626, 0.3226], ["O", 0.5109, 0.404, 0.2387], ["O", 0.7744, 0.6337, 0.5572], ["O", 0.2103, 0.1738, 0.4611], ["Si", 0.2866, 0.4284, 0.7675], ["Si", 0.3509, 0.0116, 0.7629], ["O", 0.7732, 0.5204, 0.3926], ["O", 0.0604, 0.0303, 0.8621], ["O", 0.0098, 0.5052, 0.4049], ["Si", 0.9993, 0.6097, 0.7098], ["Si", 0.934, 0.6468, 0.2809], ["O", 0.7042, 0.8693, 0.3035], ["Dy", 0.3482, 0.544, 0.4931], ["Si", 0.7226, 0.4657, 0.5719], ["O", 0.6434, 0.672, 0.6801], ["O", 0.4405, 0.4205, 0.6513], ["H", 0.1132, 0.2226, 0.2127], ["H", 0.9984, 0.669, 0.2033], ["H", 0.5363, 0.1311, 0.1896], ["H", 0.5391, 0.3337, 0.2376], ["H", 0.9421, 0.1551, 0.9262], ["H", 0.9826, 0.4673, 0.8683], ["H", 0.6976, 0.0835, 0.8735], ["H", 0.2831, 0.6417, 0.93]]}, "structure_after_r2scan": {"lattice_angstrom": [[10.97, 0.0, 0.0], [-5.485, 9.5, 0.0], [0.0, 0.0, 27.273]], "sites_fractional": [["W", 0.1224, 0.65, 0.0621], ["S", 0.79, 0.3175, 0.0038], ["S", 0.7878, 0.3165, 0.1193], ["W", 0.288, 0.9825, 0.0611], ["S", 0.9559, 0.6504, 0.0043], ["S", 0.9547, 0.6499, 0.1189], ["W", 0.1236, 0.1505, 0.062], ["S", 0.7887, 0.8164, 0.0041], ["S", 0.7892, 0.8172, 0.1196], ["W", 0.2888, 0.4836, 0.0624], ["S", 0.9563, 0.1506, 0.0054], ["S", 0.9551, 0.1492, 0.1193], ["W", 0.4558, 0.8169, 0.0615], ["S", 0.1212, 0.4825, 0.0052], ["S", 0.122, 0.4837, 0.1201], ["W", 0.4555, 0.3179, 0.0615], ["S", 0.1217, 0.9836, 0.0039], ["S", 0.1229, 0.9832, 0.1193], ["W", 0.6229, 0.6504, 0.0622], ["S", 0.2888, 0.3179, 0.0042], ["S", 0.2897, 0.3172, 0.1197], ["W", 0.7882, 0.9825, 0.0617], ["S", 0.4563, 0.6496, 0.0048], ["S", 0.4562, 0.6512, 0.1197], ["W", 0.6228, 0.1506, 0.0609], ["S", 0.2884, 0.8152, 0.0038], ["S", 0.2896, 0.8175, 0.1192], ["W", 0.7884, 0.483, 0.0615], ["S", 0.4552, 0.1507, 0.0037], ["S", 0.4543, 0.1495, 0.1179], ["W", 0.9555, 0.8175, 0.0617], ["S", 0.6224, 0.4842, 0.0041], ["S", 0.6224, 0.4832, 0.1194], ["W", 0.9551, 0.3173, 0.0624], ["S", 0.6225, 0.9831, 0.0036], ["S", 0.6222, 0.9845, 0.1183], ["Si", 0.6322, 0.8821, 0.8337], ["O", 0.6154, 0.9221, 0.2266], ["Si", 0.1255, 0.9664, 0.82], ["O", 0.6429, 0.444, 0.7145], ["Si", 0.0521, 0.1262, 0.7572], ["O", 0.4957, 0.9966, 0.2937], ["Si", 0.3329, 0.622, 0.8535], ["Si", 0.5327, 0.1014, 0.68], ["O", 0.2784, 0.0123, 0.3182], ["O", 0.1353, 0.9154, 0.4947], ["O", 0.8168, 0.3854, 0.5618], ["O", 0.3331, 0.1316, 0.5376], ["Si", 0.0471, 0.1112, 0.6457], ["O", 0.8713, 0.7681, 0.4741], ["O", 0.3285, 0.6343, 0.3712], ["O", 0.1562, 0.6532, 0.6801], ["O", 0.5724, 0.3707, 0.5517], ["O", 0.0335, 0.6277, 0.7672], ["O", 0.5856, 0.8019, 0.3918], ["Si", 0.2356, 0.1264, 0.3374], ["O", 0.9108, 0.0807, 0.6122], ["O", 0.0506, 0.6992, 0.2356], ["O", 0.2956, 0.0516, 0.8104], ["O", 0.7995, 0.3032, 0.3602], ["O", 0.9547, 0.5455, 0.3183], ["O", 0.4737, 0.1432, 0.7293], ["O", 0.498, 0.7409, 0.8551], ["O", 0.5991, 0.0049, 0.6989], ["O", 0.7668, 0.1522, 0.2813], ["Si", 0.7284, 0.8994, 0.3612], ["O", 0.2494, 0.7562, 0.3071], ["O", 0.3477, 0.4468, 0.5623], ["O", 0.9256, 0.1665, 0.8901], ["O", 0.6604, 0.2475, 0.6587], ["O", 0.2068, 0.489, 0.7363], ["O", 0.9492, 0.1344, 0.7982], ["O", 0.403, 0.9031, 0.381], ["Si", 0.5997, 0.7921, 0.2603], ["Si", 0.3669, 0.2784, 0.4321], ["Si", 0.7336, 0.4052, 0.6784], ["O", 0.083, 0.2783, 0.2309], ["O", 0.8258, 0.8338, 0.3816], ["Si", 0.0217, 0.7765, 0.4644], ["O", 0.2095, 0.261, 0.764], ["O", 0.8882, 0.4508, 0.6989], ["O", 0.1359, 0.4733, 0.4876], ["O", 0.7518, 0.505, 0.6299], ["Si", 0.5198, 0.8794, 0.7385], ["O", 0.0178, 0.6368, 0.4843], ["O", 0.2852, 0.5293, 0.6433], ["Si", 0.932, 0.0575, 0.8514], ["Dy", 0.6345, 0.5937, 0.4002], ["O", 0.3106, 0.4855, 0.8229], ["O", 0.6281, 0.6779, 0.2339], ["Si", 0.2711, 0.6017, 0.6921], ["O", 0.0807, 0.8083, 0.8359], ["O", 0.6226, 0.0188, 0.8513], ["Si", 0.8983, 0.0498, 0.5538], ["O", 0.4131, 0.4423, 0.4311], ["O", 0.4133, 0.0209, 0.6399], ["Si", 0.3005, 0.6388, 0.313], ["Si", 0.6283, 0.5511, 0.2673], ["O", 0.6031, 0.1627, 0.2158], ["Si", 0.9828, 0.8625, 0.3642], ["O", 0.0791, 0.0313, 0.3607], ["Si", 0.4969, 0.2269, 0.5186], ["Si", 0.7804, 0.2565, 0.5215], ["O", 0.2104, 0.4822, 0.2922], ["O", 0.0059, 0.2564, 0.3266], ["O", 0.9721, 0.5473, 0.8611], ["Si", 0.3189, 0.4122, 0.6187], ["O", 0.6065, 0.6545, 0.4893], ["O", 0.2754, 0.5614, 0.9079], ["Si", 0.1835, 0.0778, 0.5078], ["O", 0.6279, 0.8626, 0.774], ["O", 0.9676, 0.7158, 0.6809], ["O", 0.7849, 0.9066, 0.8521], ["O", 0.784, 0.5718, 0.2584], ["Si", 0.5478, 0.5134, 0.6968], ["O", 0.0519, 0.9813, 0.7698], ["Si", 0.8405, 0.1971, 0.3346], ["Si", 0.0149, 0.4913, 0.4639], ["O", 0.1866, 0.2531, 0.63], ["Dy", 0.1976, 0.8851, 0.6532], ["Si", 0.883, 0.4723, 0.3704], ["O", 0.2379, 0.6827, 0.8297], ["O", 0.8333, 0.1424, 0.5316], ["O", 0.2267, 0.9181, 0.7261], ["O", 0.6075, 0.1679, 0.5197], ["O", 0.2249, 0.235, 0.2998], ["O", 0.3537, 0.2181, 0.3778], ["O", 0.0009, 0.1197, 0.7015], ["O", 0.859, 0.3494, 0.4741], ["Si", 0.6196, 0.0579, 0.2536], ["O", 0.4887, 0.2651, 0.4618], ["Si", 0.3533, 0.9178, 0.3253], ["O", 0.4168, 0.7379, 0.7076], ["Si", 0.4233, 0.7758, 0.4043], ["O", 0.4459, 0.7106, 0.2833], ["O", 0.4487, 0.4969, 0.7431], ["O", 0.0523, 0.0831, 0.534], ["Si", 0.7538, 0.732, 0.5154], ["Dy", 0.8294, 0.7546, 0.6365], ["O", 0.053, 0.9666, 0.6374], ["O", 0.4272, 0.9172, 0.7755], ["O", 0.0468, 0.8046, 0.4059], ["O", 0.3966, 0.7449, 0.4606], ["Si", 0.0829, 0.6652, 0.8238], ["O", 0.7962, 0.8742, 0.5496], ["O", 0.7872, 0.0624, 0.3716], ["Si", 0.1335, 0.3129, 0.2876], ["O", 0.9682, 0.7899, 0.3122], ["O", 0.5976, 0.5677, 0.3238], ["O", 0.5161, 0.4005, 0.2429], ["O", 0.7817, 0.6344, 0.5571], ["O", 0.2195, 0.1816, 0.4612], ["Si", 0.2947, 0.4306, 0.7674], ["Si", 0.3561, 0.0121, 0.7619], ["O", 0.7824, 0.5243, 0.3938], ["O", 0.0659, 0.0329, 0.8611], ["O", 0.0177, 0.5071, 0.4049], ["Si", 0.0078, 0.6122, 0.7099], ["Si", 0.9408, 0.6512, 0.2809], ["O", 0.7156, 0.8722, 0.3034], ["Dy", 0.3565, 0.5453, 0.4923], ["Si", 0.7296, 0.4664, 0.5719], ["O", 0.6518, 0.6735, 0.6796], ["O", 0.45, 0.4219, 0.6507], ["H", 0.0864, 0.2011, 0.2158], ["H", 0.0065, 0.6711, 0.2039], ["H", 0.5262, 0.1237, 0.1927], ["H", 0.5515, 0.3372, 0.237], ["H", 0.9414, 0.1587, 0.9246], ["H", 0.9742, 0.4615, 0.8656], ["H", 0.7004, 0.0882, 0.8703], ["H", 0.264, 0.6238, 0.9297]]}, "definitions": "The barrier for holes is the channel's valence edge less the insulator's, and that for electrons is the insulator's conduction edge less the channel's. By our own rule, the glass's valence edge passes over one filled level for every 20 anions, which in oxides usually puts it 0.2 to 0.7 eV under the highest, and with nitrogen can put it further. Its conduction edge passes over up to as many empty levels that are spread over fewer than ten atoms.", "run_times": ["r²SCAN and HSE06 on the channel in our DFT code, 2 runs (3 to 12 atoms): 22 to 28 s each on 16 vCPUs (AMD EPYC, Intel Xeon).", "melt, quench and vibrations of the glass with PET-MAD, 6 runs (115 atoms): 2,038 to 2,723 s each on 4 vCPUs (AMD EPYC).", "r²SCAN relaxation of the glass in our DFT code, 6 runs (115 atoms): 139 to 423 s each on 16 vCPUs (AMD EPYC, Intel Xeon).", "levels of the glass in our DFT code, once with HSE06 and twice with dielectric-dependent PBE0, 6 runs (115 atoms): 228 to 382 s each on 16 vCPUs (AMD EPYC, Intel Xeon).", "melt and quench of the film with PET-MAD, 16 runs (136 atoms): 993 to 2,637 s each on 4 vCPUs (AMD EPYC, Intel Xeon).", "relaxation of the sheet on the film with PET-MAD and D3, 16 runs (172 atoms): 380 to 764 s each on 4 vCPUs (AMD EPYC, Intel Xeon).", "r²SCAN+rVV10 relaxation of the stack in our DFT code, 16 runs (172 atoms): 60 to 128 s each on 16 vCPUs (AMD EPYC, Intel Xeon)."]}